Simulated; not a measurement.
{"formula": "Cs2PuCl6", "space_group": "P-3m1", "property": "phonon spectrum", "method": {"name": "harmonic phonons by finite displacements in r²SCAN+rVV10", "program": "The DFT code for the forces and phonopy 4.13 for the interpolation, with our own scripts for the force constants and sums"}, "notes": ["The force constants are from frozen waves at 6 distinct wavevectors, on a superlattice that is at least 11 Å across.", "Its magnetic state has less symmetry than its space group, as has any distortion that comes with it, which can split modes, and where it makes two kinds of one named point, the softer is listed.", "The LO–TO splitting is from Born charges and ε∞ found by perturbation theory with PBEsol+U, on the crystal as relaxed in PBEsol+U, with a U of 4 eV on Pu, so the longitudinal modes and the highest frequency are less sure than the rest.", "The zone's boundary is listed only where a wave doubles the cell.", "The dispersion's lines are in the reciprocal axes of the conventional cell, and run from Γ up to the wave that doubles the primitive cell. A point with * is interpolated, which is least sure for the lowest branches, and can make a real mode imaginary. At ζ = 0 the longitudinal modes have their shift for that direction. The moments make some equivalent directions unlike. Each line is only one of those, and its indices don't say which.", "A negative frequency is an imaginary one.", "The vibrations are calculated without spin–orbit coupling, which can shift them with such heavy atoms.", "We haven't tested the vibrations of any compound of Np, Pu, Am or Cm against measurement.", "The remaining notes are on the crystal's structure and ground state.", "A partly filled 5f shell has several states in r²SCAN, and a calculation can end in one that is up to 0.1 eV per atom above the lowest, with another gap and another ranking of the magnetic orders.", "r²SCAN puts the filled 5f levels of plutonium too high and the empty ones too low, so the real gap may be much wider than r²SCAN's, as it was by 1.5 to 2 eV in our tests of three dioxides.", "r²SCAN+rVV10 can choose the wrong magnetic order, or give one to a crystal that really has none."], "caution": "Some of these results are doubtful; see the notes after them.", "values": {"has_imaginary_modes": null, "most_imaginary_frequency_cm-1": null, "most_imaginary_at": null, "highest_frequency_cm-1": null, "optical_frequencies_at_gamma_cm-1": null, "frequencies_at_zone_boundary_cm-1": null, "dispersion_cm-1": null, "density_of_states": null, "mean_frequency_cm-1": null, "zero_point_energy_meV_per_atom": null, "vibrational_entropy_J_per_K_mol_atoms": null, "isochoric_heat_capacity_J_per_K_mol_atoms": null}, "structure": {"cell": {"a": 7.413, "c": 5.943}, "sites": [["Cs", "2d", "1/3", "2/3", 0.2638], ["Pu", "1a", 0, 0, 0], ["Cl", "6i", 0.1691, 0.8309, 0.7602]], "relaxed_in": "r²SCAN+rVV10", "starting_structure": "a measured one from the Crystallography Open Database"}, "ground_state": {"method": "r²SCAN+rVV10", "program": "dft", "energy_above_hull_meV_per_atom": 0, "magnetic_order": "ferromagnetic", "kind_of_order_is_decided_in_this_method": false}, "notes_on_the_results": {"notes": ["Harmonic force constants are symmetric, but those from this crystal's frozen waves depart from that by up to 2.8 eV/Å², where under 0.01 is usual. So the waves' forces are unsound, perhaps because the electrons didn't keep one state as the atoms moved, and they don't show whether the crystal would distort. None of the spectrum's numbers counts as a value.", "There are imaginary modes at 6 of the 6 wavevectors that were calculated. The lowest calculated mode is 533i cm⁻¹ at L. It has 100% of its kinetic energy on Cl, and moves the atoms mostly perpendicular to c. Cl moves furthest.", "The optical frequencies at Γ are without the shift of the longitudinal modes, which takes none above the highest.", "The sums over the modes don't count as values, since they need every mode to be real. With every imaginary mode, which is 16.9% of all, taken as a real one of the same size, the sums over the zone give a mean frequency of 147 cm⁻¹, a zero-point energy of 27.3 meV per atom, and at 298 K an entropy of 41.0 and a heat capacity of 23.5 J/(K·mol of atoms).", "In a magnet with a gap, an imaginary mode of over half the spectrum's highest frequency may mean that the electrons' calculated state is itself unstable, or nearly so, to another order of charges or orbitals. Its size may then be far off, and it needn't show that the real crystal distorts.", "The forces are those of its calculated ferromagnetic order at 0 K.", "The remaining notes are on the crystal's structure and ground state.", "The ground state's moments on plutonium are the spins alone, without the orbital moments that spin–orbit coupling brings. The real moments on plutonium, and their order, may be quite different, or they may vanish.", "The magnetic order is undecided, since an order that lay near or below parallel spins in rougher runs has no final run on this structure.", "A distortion to a lower symmetry strains the crystal by up to 0.6% and shifts atoms by up to 0.02 Å, which is averaged out in the structure that is given."], "on_the_method": {"known_error": "This calculation's forces are unsound, so the errors that the method had in our tests don't apply to it."}}, "run_times": {"this_property": ["r²SCAN+rVV10 single point, 76 runs (spin-polarised): from 97 s (9 atoms, 128 k-points) to 37 min (18 atoms, 64 k-points) on 16 vCPUs, summing to 28 h.", "PBEsol+U single point, 5 runs (spin-polarised): from 17 s (18 atoms, 12 k-points, light settings) to 42 s (18 atoms, 16 k-points) on 4 vCPUs (AMD EPYC), summing to 2.6 min.", "PBEsol+U single point (18 atoms, 72 k-points, spin-polarised): 30 s on 16 vCPUs (AMD EPYC).", "PBEsol+U search for the lowest filling of the orbitals, 2 runs (18 atoms, 4 k-points, spin-polarised, light settings): 11 s to 2.3 min each on 4 vCPUs (AMD EPYC).", "PBEsol+U relaxation (18 atoms, 16 k-points, spin-polarised, 6 steps): 72 s on 16 vCPUs (AMD EPYC).", "PBEsol+U single point with band energies, 2 runs (9 atoms, 126 k-points, spin-polarised): 13 s (bands at 51 k-points) and 17 s (bands at 78 k-points) on 16 vCPUs (AMD EPYC).", "PBEsol+U single point with band energies (9 atoms, 126 k-points, bands at 15 k-points, spin-polarised): 33 s on 4 vCPUs (AMD EPYC).", "PBEsol+U DFPT permittivity and Born charges with their ground state (9 atoms, 50 k-points, spin-polarised): 60 s on 16 vCPUs (AMD EPYC).", "phonopy, phonon spectrum and thermal properties from given force constants (9 atoms): 2 s on 4 vCPUs (AMD EPYC).", "phonopy, phonon density of states from given force constants (9 atoms): 2 s on 4 vCPUs (AMD EPYC).", "phonopy, phonon dispersion from given force constants (9 atoms): 1 s on 4 vCPUs (AMD EPYC).", "Together these used 445 vCPU-hours."]}}